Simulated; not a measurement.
{"material": "amorphous SiO₂/largely crystalline HfO₂ with an oxide layer of 75% Mg and 25% Sc", "family": "dipole layers between amorphous silica and largely crystalline hafnia", "design": {"dopant": "Mg", "codopant": "Sc", "share": 25}, "added_cations_1e14_per_cm2": {"Mg": 5.44, "Sc": 1.81}, "method": "Learned potentials made this structure. NEP89 quenched the two films, and PET-MAD relaxed them, and then, with every mass set to 25 u, melted the middle of the stack at 5000 K, held it at 3200 K for 4.5 ps, cooled it to 1400 K in 9 ps and then to 100 K, and relaxed it. r²SCAN at 500 eV (PAW, Γ point, dipole correction) then relaxed it for up to 12 steps, towards 0.12 eV/Å. Atoms tagged 0 stayed where the potentials put them, and those tagged 2 moved as one body. The undoped stacks' and crystalline oxides' values were calculated beforehand in the DFT code, with the same PAW files. A threshold shift is the vacuum step of a blank, which is the same stack with a layer of HfO₂, less this stack's.", "check_against_measurements": "This method missed its check: for six elements, differences between mean shifts were 0.32 V off, where 0.25 was allowed and predicting no change gives 0.44. That supports a large change's direction, and not its size. The other quantities are unchecked. Measured with Sc alone, in other stacks: −0.05 V for a whole film of its oxide, with fixed charge taken out (Adachi et al., ECS Transactions 11(4), 157, 2007).", "limits": "There is no silicon channel, gate metal or fixed charge, and the layer was put at the interface by hand. The potentials have no explicit long-range electrostatics. PET-MAD's energies favour large dipoles more than r²SCAN's do, so it probably exaggerates differences between layers. The slab's free faces can set its gap. The melt's height is fixed by an assumed volume for each oxide, which the added thickness mostly repeats.", "note": "This is one small glass. Its step scatters from glass to glass by 0.6 to 1.2 V, depending on the layer, so only the mean of many is a prediction. A state's shares are as the DFT code divides it among the atoms, and another division would give other shares.", "zero_of_the_shifts": "The blank only adds HfO₂ to HfO₂, which should shift nothing, yet its vacuum step lies 0.26 ± 0.05 V from that of the stack with no layer, for an unknown cause. So the zero of these shifts is unsure by about that much, and those from the blank were mostly more negative than the measured ones.", "threshold_shift_of_all_cells_V": {"mean": -0.385, "standard_error": 0.079, "cells": 128, "mean_from_the_stack_with_no_layer": -0.121}, "r2SCAN": {"vacuum_step_hafnia_less_silica_eV": -0.45, "slab_gap_eV": 4.443, "highest_filled_state_shares": {"Si": 0.0, "O": 0.95, "Hf": 0.04, "Mg": 0.01, "Sc": 0.0}, "lowest_empty_state_shares": {"Si": 0.0, "O": 0.4, "Hf": 0.6, "Mg": 0.0, "Sc": 0.0}, "threshold_shift_V": -0.923, "largest_force_left_eV_per_angstrom": 0.068, "dopants": {"Mg": {"effective_coordination_number": 4.08, "oxygen_bond_angstrom": 2.005, "share_of_its_oxygens_on_Si": 0.64, "share_of_its_oxygens_on_Hf": 0.52}, "Sc": {"effective_coordination_number": 4.76, "oxygen_bond_angstrom": 2.042, "share_of_its_oxygens_on_Si": 0.62, "share_of_its_oxygens_on_Hf": 0.25}}, "Si_O_Si_bridges": 39, "oxygens_on_one_Si": 19, "O_O_bonds": 0}, "structure_from_the_learned_potentials": {"cell_angstrom": [10.5, 10.5, 28.0], "elements": "Si Si Si O Si O Si O O O O Si Si Si Si O O Si O Si Si O O Si O Si O O Si O O Si O Si O Si Si O Si Si Si O O O O O O O O Si O O O O Si O O O O O O O O O O O O O O O O O O Hf Hf O O O O O O O O O Hf O O O O O O O O Hf O O O Hf O Hf O O Hf O Hf Hf Hf O O O Hf O O Hf Hf O O Hf O O Hf Hf O O O Hf Hf O O Hf Hf O Hf O O O O Hf Hf O O Hf O O Mg Mg O Mg O O O O Sc Mg Sc Mg Mg O O O O", "tags": "10111100011101110101110110100110100001000111000001010100100100000101011121111211211122212221211122121122112222222211222211212111121121211212122111111111111111111", "positions_angstrom": [[2.903, 2.427, 15.699], [4.583, 10.281, 6.244], [4.214, 7.227, 10.499], [7.811, 4.292, 12.751], [8.208, 8.87, 11.551], [8.261, 4.027, 10.257], [7.96, 3.932, 8.63], [3.571, 0.845, 5.486], [2.392, 4.998, 7.748], [4.733, 4.119, 11.454], [5.634, 6.8, 9.765], [7.235, 7.855, 14.509], [2.43, 1.911, 6.003], [2.246, 9.614, 10.311], [9.047, 3.97, 11.776], [2.816, 0.578, 9.876], [4.439, 0.126, 7.847], [0.889, 5.514, 13.118], [9.932, 1.533, 7.503], [8.585, 1.147, 11.411], [6.188, 1.247, 13.943], [3.445, 8.566, 9.929], [4.771, 2.489, 9.025], [1.618, 8.545, 13.207], [5.88, 2.812, 13.636], [3.667, 1.329, 8.649], [3.219, 6.044, 9.809], [2.744, 3.464, 5.575], [8.448, 7.494, 6.801], [1.33, 7.045, 12.671], [1.936, 9.534, 11.927], [3.612, 7.319, 6.532], [0.221, 5.649, 14.61], [7.721, 10.218, 6.063], [0.664, 5.128, 5.883], [2.115, 6.365, 8.58], [6.062, 6.389, 8.27], [9.017, 0.851, 9.867], [2.249, 4.91, 6.124], [8.604, 1.15, 8.356], [9.87, 1.815, 5.899], [4.959, 5.245, 14.499], [7.443, 8.164, 12.884], [10.29, 4.967, 12.016], [9.361, 3.34, 5.562], [0.924, 1.578, 5.434], [7.606, 2.42, 8.172], [9.434, 7.773, 8.079], [8.337, 8.736, 5.761], [10.296, 7.92, 9.445], [4.711, 6.505, 7.41], [0.854, 9.171, 9.55], [7.852, 10.403, 7.676], [5.176, 0.109, 13.265], [9.651, 4.77, 6.305], [9.295, 4.494, 7.878], [0.728, 6.569, 9.363], [6.132, 10.405, 5.718], [3.072, 6.178, 5.475], [6.946, 9.297, 10.73], [4.128, 8.732, 5.945], [7.008, 7.414, 7.495], [8.808, 6.131, 5.971], [6.715, 4.896, 8.26], [2.352, 7.602, 7.541], [9.026, 10.221, 12.205], [8.712, 0.802, 5.32], [2.935, 8.68, 14.214], [2.51, 1.845, 7.63], [7.721, 0.928, 14.261], [7.498, 5.212, 18.704], [4.481, 7.482, 12.025], [8.723, 1.66, 22.607], [8.844, 6.851, 18.561], [5.755, 8.657, 17.232], [7.684, 6.34, 14.824], [4.058, 2.912, 16.775], [8.693, 3.411, 20.653], [2.011, 1.592, 18.423], [9.531, 2.404, 11.894], [1.038, 8.646, 22.68], [4.702, 8.786, 19.01], [6.697, 3.66, 16.612], [6.792, 10.37, 17.546], [4.848, 5.148, 21.137], [8.727, 8.653, 22.616], [8.69, 10.4, 20.661], [2.124, 8.538, 18.531], [5.967, 3.402, 20.84], [3.477, 1.653, 22.619], [8.696, 6.911, 20.651], [4.634, 1.656, 18.931], [0.723, 6.905, 20.851], [3.143, 3.322, 18.627], [9.852, 3.511, 16.968], [7.435, 1.942, 18.637], [3.479, 8.644, 22.607], [7.437, 6.902, 22.233], [7.237, 7.516, 17.664], [10.103, 5.157, 21.138], [0.048, 1.525, 14.928], [2.316, 6.46, 16.392], [7.432, 3.406, 22.233], [3.444, 6.882, 20.659], [3.11, 6.736, 18.326], [3.095, 10.2, 18.557], [10.103, 8.652, 21.15], [3.438, 10.405, 20.662], [3.438, 3.393, 20.653], [3.477, 5.14, 22.613], [10.104, 1.654, 21.145], [1.036, 1.655, 22.675], [1.034, 5.154, 22.671], [7.435, 10.404, 22.241], [3.779, 10.429, 14.865], [1.98, 4.962, 18.401], [0.715, 3.404, 20.854], [2.188, 10.4, 22.25], [6.288, 8.65, 22.665], [0.716, 10.402, 20.867], [5.927, 1.86, 17.323], [0.758, 5.215, 16.668], [6.282, 5.153, 22.662], [4.697, 6.85, 17.07], [8.724, 5.161, 22.604], [8.588, 3.604, 18.553], [0.383, 1.753, 16.91], [1.705, 3.394, 16.131], [9.979, 5.14, 19.067], [2.187, 6.896, 22.244], [8.594, 0.052, 18.527], [7.056, 1.483, 11.633], [4.846, 1.654, 21.143], [9.504, 8.757, 19.021], [6.284, 1.659, 22.666], [9.905, 1.621, 18.922], [9.6, 0.14, 16.766], [4.855, 8.648, 21.14], [9.429, 0.007, 14.619], [5.962, 10.403, 20.856], [8.389, 8.753, 15.209], [2.187, 3.4, 22.242], [5.969, 6.898, 20.842], [4.496, 4.998, 18.952], [5.614, 9.064, 12.124], [9.768, 7.323, 15.097], [2.339, 0.905, 16.029], [4.11, 4.16, 9.687], [2.193, 4.625, 13.153], [5.495, 1.018, 15.477], [4.037, 9.774, 16.751], [0.306, 8.95, 14.101], [6.797, 4.51, 14.615], [5.945, 5.391, 17.633], [4.011, 3.957, 13.242], [6.408, 3.261, 11.684], [3.96, 6.865, 15.149], [9.977, 6.714, 16.914], [3.378, 2.135, 14.204], [5.747, 8.288, 15.043], [9.327, 7.964, 10.764]]}, "structure_after_r2SCAN": {"cell_angstrom": [10.5, 10.5, 28.0], "elements": "Si Si Si O Si O Si O O O O Si Si Si Si O O Si O Si Si O O Si O Si O O Si O O Si O Si O Si Si O Si Si Si O O O O O O O O Si O O O O Si O O O O O O O O O O O O O O O O O O Hf Hf O O O O O O O O O Hf O O O O O O O O Hf O O O Hf O Hf O O Hf O Hf Hf Hf O O O Hf O O Hf Hf O O Hf O O Hf Hf O O O Hf Hf O O Hf Hf O Hf O O O O Hf Hf O O Hf O O Mg Mg O Mg O O O O Sc Mg Sc Mg Mg O O O O", "tags": "10111100011101110101110110100110100001000111000001010100100100000101011121111211211122212221211122121122112222222211222211212111121121211212122111111111111111111", "positions_angstrom": [[3.033, 2.468, 15.457], [4.583, 10.281, 6.244], [4.212, 7.212, 10.482], [8.016, 4.324, 12.698], [8.261, 8.884, 11.432], [8.285, 3.994, 10.243], [7.96, 3.932, 8.63], [3.571, 0.845, 5.486], [2.392, 4.998, 7.748], [4.92, 4.264, 11.304], [5.64, 6.832, 9.749], [7.295, 7.872, 14.311], [2.43, 1.911, 6.003], [2.268, 9.615, 10.259], [9.212, 3.973, 11.712], [2.82, 0.585, 9.856], [4.439, 0.126, 7.847], [1.036, 5.515, 12.963], [9.932, 1.533, 7.503], [8.675, 1.154, 11.42], [6.416, 1.31, 13.555], [3.465, 8.56, 9.892], [4.771, 2.489, 9.025], [1.721, 8.542, 13.113], [6.002, 2.903, 13.454], [3.667, 1.329, 8.649], [3.218, 6.041, 9.798], [2.744, 3.464, 5.575], [8.448, 7.494, 6.801], [1.481, 7.05, 12.519], [1.96, 9.574, 11.856], [3.612, 7.319, 6.532], [0.31, 5.619, 14.411], [7.721, 10.218, 6.063], [0.664, 5.128, 5.883], [2.115, 6.365, 8.58], [6.062, 6.389, 8.27], [9.01, 0.879, 9.86], [2.249, 4.91, 6.124], [8.604, 1.15, 8.356], [9.87, 1.815, 5.899], [5.092, 5.277, 14.359], [7.461, 8.134, 12.68], [10.476, 4.953, 11.813], [9.361, 3.34, 5.562], [0.924, 1.578, 5.434], [7.606, 2.42, 8.172], [9.434, 7.773, 8.079], [8.337, 8.736, 5.761], [10.333, 7.919, 9.41], [4.711, 6.505, 7.41], [0.887, 9.168, 9.478], [7.852, 10.403, 7.676], [5.318, 0.166, 12.971], [9.651, 4.77, 6.305], [9.295, 4.494, 7.878], [0.728, 6.552, 9.343], [6.132, 10.405, 5.718], [3.072, 6.178, 5.475], [7.048, 9.384, 10.578], [4.128, 8.732, 5.945], [7.008, 7.414, 7.495], [8.808, 6.131, 5.971], [6.715, 4.896, 8.26], [2.352, 7.602, 7.541], [9.103, 10.201, 12.122], [8.712, 0.802, 5.32], [3.042, 8.732, 14.078], [2.51, 1.845, 7.63], [7.919, 1.027, 14.096], [7.607, 5.23, 18.527], [4.514, 7.492, 11.993], [8.858, 1.692, 22.296], [8.923, 6.879, 18.264], [5.876, 8.697, 16.977], [7.781, 6.371, 14.63], [4.238, 2.936, 16.479], [8.827, 3.443, 20.342], [2.15, 1.661, 18.179], [9.655, 2.399, 11.818], [1.173, 8.678, 22.369], [4.842, 8.823, 18.726], [6.902, 3.681, 16.44], [6.974, 10.364, 17.25], [4.982, 5.18, 20.826], [8.861, 8.684, 22.305], [8.825, 10.431, 20.35], [2.27, 8.628, 18.216], [6.102, 3.434, 20.529], [3.612, 1.685, 22.308], [8.83, 6.942, 20.34], [4.772, 1.665, 18.628], [0.857, 6.936, 20.54], [3.294, 3.396, 18.319], [9.951, 3.512, 16.658], [7.556, 1.928, 18.364], [3.613, 8.675, 22.296], [7.571, 6.933, 21.922], [7.288, 7.413, 17.32], [10.238, 5.188, 20.827], [0.225, 1.533, 14.672], [2.384, 6.468, 16.169], [7.566, 3.438, 21.922], [3.578, 6.914, 20.348], [3.211, 6.809, 18.061], [3.234, 10.299, 18.263], [10.238, 8.683, 20.839], [3.572, 10.437, 20.351], [3.573, 3.424, 20.342], [3.611, 5.171, 22.302], [10.238, 1.686, 20.834], [1.171, 1.686, 22.364], [1.168, 5.186, 22.36], [7.569, 10.435, 21.93], [3.974, 10.516, 14.604], [2.112, 5.019, 18.21], [0.85, 3.436, 20.543], [2.322, 10.432, 21.939], [6.422, 8.681, 22.354], [0.851, 10.433, 20.556], [6.068, 1.838, 17.022], [0.813, 5.235, 16.551], [6.417, 5.184, 22.351], [4.765, 6.928, 16.807], [8.858, 5.192, 22.293], [8.652, 3.616, 18.231], [0.533, 1.788, 16.656], [1.871, 3.449, 15.96], [10.114, 5.169, 18.688], [2.321, 6.928, 21.933], [8.738, 0.085, 18.249], [7.144, 1.532, 11.745], [4.981, 1.685, 20.832], [9.593, 8.77, 18.722], [6.419, 1.691, 22.355], [10.034, 1.666, 18.632], [9.791, 0.136, 16.527], [4.989, 8.679, 20.829], [9.574, 0.015, 14.457], [6.097, 10.435, 20.545], [8.449, 8.786, 14.968], [2.322, 3.432, 21.931], [6.103, 6.93, 20.531], [4.642, 5.036, 18.651], [5.68, 9.062, 11.931], [9.817, 7.3, 14.84], [2.487, 0.945, 15.8], [4.105, 4.16, 9.637], [2.348, 4.64, 12.977], [5.699, 1.054, 15.141], [4.258, 9.929, 16.506], [0.384, 8.898, 13.962], [6.931, 4.52, 14.491], [6.101, 5.529, 17.399], [4.184, 4.012, 13.09], [6.591, 3.413, 11.553], [4.038, 6.906, 14.916], [10.073, 6.78, 16.648], [3.498, 2.165, 13.956], [5.809, 8.33, 14.801], [9.384, 7.943, 10.723]]}, "run_times": ["melt and quench of 2 cells with the learned potential PET-MAD, 64 runs (161 atoms): 1,972 to 5,791 s each on 4 vCPUs (AMD EPYC, Intel Xeon).", "r²SCAN relaxation, 128 runs (161 atoms): 85 to 767 s each on 16 vCPUs (AMD EPYC, Intel Xeon).", "HSE06 single point, 4 runs (161 atoms): 411 to 1,130 s each on 16 vCPUs (AMD EPYC, Intel Xeon)."]}